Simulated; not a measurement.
{"formula": "Au2InGaO6", "space_group": "C2/c", "property": "spin–orbit splittings at the band edges", "method": {"name": "r²SCAN with spin–orbit coupling", "program": "dft", "known_error": "In our tests on 11 semiconductors with no atom heavier than tellurium, r²SCAN's split-off energies were typically 5% under the measured ones (in Carrier and Wei, arXiv:cond-mat/0403409), while its gaps are usually too narrow, and its spin splittings have had only one test against measurement (Sakano et al., arXiv:1205.3005)."}, "notes": ["The bands, and so the gap, were made self-consistent with spin–orbit coupling, with no atom moved.", "The crystal has an inversion, which with time reversal keeps every level twofold, so no band's spins are split.", "Coordinates of k are in the reciprocal axes of the conventional cell.", "The remaining notes are on the crystal's structure and ground state.", "The gap of an oxide of Zn, Cd, In or tetravalent Sn in r²SCAN is often half the real one."], "structure": {"cell": {"a": 11.947, "b": 7.263, "c": 5.69, "beta": 105.08}, "sites": [["Au", "8f", 0.2474, 0.1362, 0.2535], ["In", "4e", 0, 0.8486, 0.25], ["Ga", "4e", 0, 0.3897, 0.25], ["O", "8f", 0.0779, 0.1868, 0.1329], ["O", "8f", 0.0845, 0.4175, 0.6203], ["O", "8f", 0.1807, 0.1146, 0.7338]], "relaxed_in": "r²SCAN", "starting_structure": "a calculated one from the Alexandria database"}, "values": {"r²SCAN_gap_without_the_coupling_eV": 1.46, "r²SCAN_gap_with_the_coupling_eV": 1.44, "valence_top_at": "near k = (0, 0, 0.46)", "conduction_bottom_at": "near k = (0.75, 0, 0)", "valence_spin_splitting_meV": 0, "valence_spin_splitting_coefficient_α_eV_Å": 0, "conduction_spin_splitting_meV": 0, "conduction_spin_splitting_coefficient_α_eV_Å": 0}, "ground_state": {"method": "r²SCAN", "program": "dft", "energy_above_hull_meV_per_atom": 69, "magnetic_order": "none"}, "notes_on_the_results": {"notes": ["Without the coupling, neither edge is a threefold level that lies clear of the other bands, so no split-off energy is given."]}, "run_times": {"this_property": ["r²SCAN+SOC single point with band energies (20 atoms, 48 k-points, with a search for the band edges over many further k-points): 12 s on 16 vCPUs (AMD EPYC)."]}}